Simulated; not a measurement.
{"material": "amorphous Ta₀.₇Hf₀.₃O₂.₃₅ on monolayer MoS₂", "family": "amorphous insulators on monolayer channels", "design": {"channel": "MoS2", "host": "Ta", "guest": "Hf", "share": 0.3, "nitrogen": 0}, "what": "one periodic stack of amorphous Ta₀.₇Hf₀.₃O₂.₃₅ and monolayer MoS₂, with two interfaces", "formula": "Hf10Mo12Ta24H8O84S24", "method": "A stack is periodic, with one perfect trigonal prismatic sheet of 12 formula units between the two faces of a film of the insulator. The film was melted and quenched alone by the learned potential PET-MAD, with every mass set to 25 u, and four hydrogens on each face, which extra anions balance (two H₂O in an oxide). Restraints kept it within 21 Å, the anions apart, and each hydrogen on an anion near its face. That potential, with D3's dispersion, laid the sheet on the film and set the stack's height. Then r²SCAN+rVV10 relaxed its atoms for up to about eight steps at Γ, and r²SCAN at one other k-point lined up the sheet and the film's middle by the potentials at their atoms. The insulator's edges are medians over 6 cells of the glass alone, which PET-MAD quenched and r²SCAN relaxed. They are from PBE0 with 1/ε∞ of exact exchange, in one snapshot of PET-MAD's zero-point and 300 K vibrations. The sheet is cut from the 2H crystal, as r²SCAN+rVV10 relaxes that. Its edges are the free sheet's in HSE06, each moved as spin–orbit coupling moves r²SCAN's. The code is our DFT code, but for the crystal, the spin–orbit shifts and the glass's ε∞, which are VASP's.", "check_against_measurements": {"summary": "This method failed its check, against 20 barriers for holes by photoemission on MoS₂ and WS₂ of one or more layers. A change of insulator was 1.31 eV off (root mean square), where 0.5 was allowed and predicting no change gives 1.28. The values were 1.0 eV off, and the worst, one each of TiO₂ and ZnO, 2.5 eV. Three changes of channel on silica were 0.95 eV off, against 0.57. Six conduction edges by internal photoemission were from 0.4 eV too low to 1.4 eV too high. These figures are from before hydrogen was tethered to the anions in the melt. The channel's gap, which the barrier for electrons subtracts, is unchecked, as are the density, the permittivity and the bonds.", "properties": {}}, "caveats": ["The barriers rest on the dipoles of the film's faces, which the potential and the assumed amount of hydrogen set, and the standard errors leave that out. The potential feels no long-range field, and nothing keeps a film unpolarised. So a stack's barriers are for the film's middle, between faces whose own can differ by 2 eV. An insulator that is grown on a sheet may meet it quite differently, and its screening of the sheet's gap isn't included.", "A stack has a gap if r²SCAN gives it over 0.3 eV at its one k-point. The others are averaged in, and the mean is unsound if they are the majority.", "By our own rule, a cell is partly crystallised if its cations' strongest Bragg peak is over half a perfect crystal's. Glassy ones have 0.15 to 0.4 of it, and some lie between.", "The hybrid's gaps of these glasses can miss those of real films by about 2 eV either way. Silica's is 9.9 eV against a measured 8.9 (Afanas'ev and Stesmans, 2000).", "The quick quench leaves defects in some films, such as molecules of water, or silicon with under four anions."], "this_stack": {"electron_barrier_ev": 1.54, "hole_barrier_ev": 2.12, "r2scan_gap_at_one_k_point_ev": 2.135}, "mean_of_all_stacks": {"electron_barrier_ev": 1.596, "hole_barrier_ev": 2.063, "percent_with_a_gap": 100.0}, "partly_crystallised": false, "strongest_bragg_peak_of_the_cations": 0.355, "closest_pair_across_without_hydrogen": {"atoms": "S–O", "angstrom": 2.83}, "hydrogens_on_no_anion": 0, "quench_ps": 13.8, "structure_from_learned_potential": {"lattice_angstrom": [[11.0, 0.0, 0.0], [-5.5, 9.526, 0.0], [0.0, 0.0, 26.384]], "sites_fractional": [["Mo", 0.1767, 0.6777, 0.0537], ["S", 0.846, 0.3452, 0.9957], ["S", 0.8436, 0.3447, 0.113], ["Mo", 0.3428, 0.0113, 0.0536], ["S", 0.0101, 0.6774, 0.9948], ["S", 0.011, 0.6793, 0.1127], ["Mo", 0.1769, 0.1784, 0.0541], ["S", 0.8434, 0.845, 0.995], ["S", 0.8467, 0.8461, 0.1125], ["Mo", 0.3426, 0.5113, 0.0541], ["S", 0.0112, 0.1792, 0.9952], ["S", 0.0105, 0.1782, 0.1133], ["Mo", 0.5093, 0.8448, 0.0538], ["S", 0.1767, 0.511, 0.9952], ["S", 0.1773, 0.5127, 0.1131], ["Mo", 0.5092, 0.3447, 0.0544], ["S", 0.1773, 0.0129, 0.9949], ["S", 0.1767, 0.0115, 0.1127], ["Mo", 0.6772, 0.6795, 0.0547], ["S", 0.3434, 0.3451, 0.9953], ["S", 0.3428, 0.3452, 0.1132], ["Mo", 0.8445, 0.0122, 0.054], ["S", 0.5101, 0.6779, 0.9953], ["S", 0.5088, 0.6783, 0.1129], ["Mo", 0.6767, 0.1789, 0.0537], ["S", 0.3427, 0.8444, 0.9943], ["S", 0.3429, 0.8451, 0.1125], ["Mo", 0.8444, 0.5118, 0.0543], ["S", 0.5096, 0.1788, 0.995], ["S", 0.5094, 0.1777, 0.1128], ["Mo", 0.0112, 0.8452, 0.0534], ["S", 0.6764, 0.5131, 0.9964], ["S", 0.6773, 0.5123, 0.1133], ["Mo", 0.0116, 0.3451, 0.0545], ["S", 0.6771, 0.0121, 0.9949], ["S", 0.6764, 0.0131, 0.1122], ["O", 0.3324, 0.2483, 0.4055], ["Hf", 0.98, 0.2136, 0.6191], ["O", 0.1678, 0.3196, 0.6622], ["O", 0.7849, 0.5776, 0.4356], ["Hf", 0.9771, 0.4728, 0.5549], ["Ta", 0.205, 0.5486, 0.4433], ["Ta", 0.1097, 0.7213, 0.6656], ["Ta", 0.6417, 0.362, 0.8337], ["O", 0.0002, 0.114, 0.4757], ["O", 0.105, 0.1105, 0.3513], ["O", 0.1016, 0.3243, 0.3117], ["O", 0.0489, 0.3275, 0.5441], ["O", 0.7281, 0.807, 0.4575], ["Ta", 0.2806, 0.6906, 0.8282], ["O", 0.7249, 0.0586, 0.465], ["Ta", 0.8404, 0.5027, 0.3721], ["O", 0.9821, 0.7906, 0.6522], ["O", 0.9177, 0.3508, 0.6177], ["O", 0.3634, 0.5545, 0.4724], ["O", 0.5139, 0.4003, 0.653], ["O", 0.8351, 0.4065, 0.7958], ["O", 0.7495, 0.3469, 0.4104], ["O", 0.0754, 0.368, 0.7635], ["O", 0.4009, 0.5795, 0.2652], ["Ta", 0.4707, 0.5274, 0.5241], ["Ta", 0.3499, 0.1127, 0.4443], ["O", 0.8421, 0.0737, 0.5646], ["O", 0.402, 0.1456, 0.6163], ["O", 0.5796, 0.3427, 0.7584], ["O", 0.0649, 0.6125, 0.8174], ["O", 0.4274, 0.6073, 0.6726], ["O", 0.7506, 0.5659, 0.8294], ["O", 0.0388, 0.6504, 0.5978], ["Ta", 0.5427, 0.517, 0.2991], ["Ta", 0.8853, 0.1765, 0.5064], ["O", 0.4799, 0.8555, 0.8309], ["O", 0.4078, 0.0741, 0.7658], ["Ta", 0.7249, 0.8987, 0.2595], ["O", 0.9175, 0.8317, 0.5534], ["O", 0.8436, 0.898, 0.3687], ["Ta", 0.1892, 0.9401, 0.7844], ["Hf", 0.171, 0.7683, 0.3656], ["O", 0.8685, 0.3925, 0.3178], ["O", 0.2092, 0.1145, 0.7991], ["O", 0.1139, 0.1244, 0.5919], ["O", 0.8348, 0.1313, 0.3724], ["Hf", 0.0625, 0.0184, 0.524], ["O", 0.6608, 0.711, 0.2945], ["O", 0.148, 0.3724, 0.4105], ["O", 0.9087, 0.258, 0.8656], ["O", 0.4083, 0.6623, 0.5664], ["O", 0.3119, 0.1711, 0.7013], ["O", 0.708, 0.6915, 0.6342], ["O", 0.0349, 0.5703, 0.3972], ["O", 0.6114, 0.175, 0.6689], ["O", 0.3808, 0.4312, 0.7455], ["O", 0.6297, 0.293, 0.5554], ["O", 0.4339, 0.6234, 0.8542], ["O", 0.712, 0.3772, 0.9016], ["O", 0.3678, 0.3922, 0.5719], ["O", 0.2029, 0.6001, 0.6596], ["O", 0.5213, 0.4165, 0.4855], ["O", 0.293, 0.6481, 0.7638], ["Ta", 0.3998, 0.7296, 0.6276], ["O", 0.6618, 0.6496, 0.5377], ["O", 0.2583, 0.081, 0.506], ["O", 0.3122, 0.8541, 0.6367], ["O", 0.6658, 0.7912, 0.7241], ["O", 0.2009, 0.8854, 0.7157], ["O", 0.257, 0.7295, 0.3089], ["O", 0.824, 0.1119, 0.2653], ["O", 0.6724, 0.4862, 0.335], ["O", 0.0074, 0.6048, 0.7189], ["Ta", 0.5466, 0.0171, 0.7919], ["O", 0.0018, 0.861, 0.4655], ["O", 0.8583, 0.0761, 0.6723], ["Ta", 0.8912, 0.6113, 0.7775], ["Ta", 0.3877, 0.2697, 0.7668], ["Ta", 0.6134, 0.3083, 0.6236], ["O", 0.5792, 0.8834, 0.6376], ["Ta", 0.0054, 0.4087, 0.8205], ["Hf", 0.4006, 0.0384, 0.6817], ["Ta", 0.2343, 0.3097, 0.3608], ["O", 0.4929, 0.9342, 0.7214], ["O", 0.7213, 0.0572, 0.7667], ["Ta", 0.9938, 0.9183, 0.3302], ["Hf", 0.4209, 0.7157, 0.3267], ["O", 0.5519, 0.8744, 0.2827], ["O", 0.1805, 0.5065, 0.8593], ["O", 0.8459, 0.3324, 0.5009], ["O", 0.5632, 0.8499, 0.3816], ["O", 0.6913, 0.8559, 0.1959], ["O", 0.9233, 0.9219, 0.2682], ["O", 0.4039, 0.5128, 0.3531], ["Ta", 0.8508, 0.6758, 0.6015], ["Ta", 0.6842, 0.9556, 0.701], ["O", 0.3549, 0.3055, 0.3003], ["Hf", 0.6833, 0.3735, 0.4821], ["Ta", 0.8262, 0.7204, 0.4847], ["Hf", 0.2348, 0.4788, 0.7126], ["Hf", 0.2982, 0.2526, 0.6285], ["Hf", 0.6033, 0.591, 0.6936], ["O", 0.5557, 0.4568, 0.2323], ["O", 0.9964, 0.8115, 0.7897], ["Ta", 0.9072, 0.2433, 0.3167], ["O", 0.1263, 0.5804, 0.4997], ["O", 0.2555, 0.8608, 0.8316], ["O", 0.3037, 0.7008, 0.4004], ["O", 0.6081, 0.1701, 0.8364], ["O", 0.5307, 0.1744, 0.4603], ["Ta", 0.7304, 0.9443, 0.4121], ["O", 0.2796, 0.9447, 0.4099], ["O", 0.8423, 0.5669, 0.5303], ["O", 0.9659, 0.7304, 0.3493], ["O", 0.7744, 0.4888, 0.6298], ["O", 0.1843, 0.935, 0.3159], ["O", 0.7683, 0.6055, 0.7292], ["O", 0.4531, 0.3234, 0.8391], ["H", 0.5917, 0.3949, 0.2254], ["H", 0.4303, 0.6261, 0.2328], ["H", 0.3127, 0.2864, 0.2671], ["H", 0.268, 0.0258, 0.3154], ["H", 0.5301, 0.6775, 0.8426], ["H", 0.7595, 0.4675, 0.9179], ["H", 0.831, 0.239, 0.8875], ["H", 0.406, 0.5253, 0.8557]]}, "structure_after_r2scan": {"lattice_angstrom": [[11.0, 0.0, 0.0], [-5.5, 9.526, 0.0], [0.0, 0.0, 26.384]], "sites_fractional": [["Mo", 0.2047, 0.7083, 0.0511], ["S", 0.8724, 0.375, 0.9924], ["S", 0.8714, 0.3749, 0.1106], ["Mo", 0.3709, 0.0414, 0.0514], ["S", 0.0379, 0.708, 0.9918], ["S", 0.0384, 0.7088, 0.1103], ["Mo", 0.2045, 0.2083, 0.051], ["S", 0.8709, 0.8754, 0.992], ["S", 0.8726, 0.8758, 0.1103], ["Mo", 0.3711, 0.5414, 0.0505], ["S", 0.0379, 0.2085, 0.992], ["S", 0.0382, 0.2083, 0.1105], ["Mo", 0.5378, 0.875, 0.0511], ["S", 0.2042, 0.5416, 0.9917], ["S", 0.2054, 0.5419, 0.1103], ["Mo", 0.5375, 0.3746, 0.0513], ["S", 0.2048, 0.0416, 0.9918], ["S", 0.204, 0.0415, 0.1103], ["Mo", 0.7047, 0.7098, 0.0517], ["S", 0.3715, 0.3745, 0.9916], ["S", 0.3708, 0.3751, 0.1102], ["Mo", 0.8713, 0.0419, 0.0513], ["S", 0.5385, 0.709, 0.9918], ["S", 0.5357, 0.7069, 0.11], ["Mo", 0.7043, 0.2084, 0.0512], ["S", 0.3711, 0.8751, 0.9919], ["S", 0.3713, 0.8746, 0.1105], ["Mo", 0.8719, 0.5419, 0.0514], ["S", 0.5366, 0.2073, 0.9924], ["S", 0.5377, 0.2083, 0.1107], ["Mo", 0.0378, 0.875, 0.0509], ["S", 0.7047, 0.5435, 0.9932], ["S", 0.7048, 0.5421, 0.1106], ["Mo", 0.0384, 0.375, 0.0514], ["S", 0.7047, 0.0421, 0.9919], ["S", 0.7043, 0.0419, 0.1103], ["O", 0.3185, 0.2336, 0.4079], ["Hf", 0.9598, 0.1967, 0.6224], ["O", 0.1538, 0.3111, 0.6616], ["O", 0.7899, 0.5733, 0.4349], ["Hf", 0.9665, 0.4601, 0.5562], ["Ta", 0.2012, 0.5385, 0.4431], ["Ta", 0.097, 0.7174, 0.6636], ["Ta", 0.6318, 0.3616, 0.8321], ["O", 0.9682, 0.0853, 0.4796], ["O", 0.1102, 0.1025, 0.3454], ["O", 0.0997, 0.319, 0.3136], ["O", 0.0275, 0.3036, 0.5463], ["O", 0.7123, 0.7856, 0.4622], ["Ta", 0.2765, 0.6798, 0.828], ["O", 0.7039, 0.0392, 0.4664], ["Ta", 0.8417, 0.4946, 0.373], ["O", 0.9657, 0.7807, 0.6517], ["O", 0.9125, 0.3444, 0.6211], ["O", 0.3609, 0.5515, 0.4747], ["O", 0.4998, 0.3935, 0.6524], ["O", 0.8258, 0.4055, 0.795], ["O", 0.7499, 0.3396, 0.4123], ["O", 0.0604, 0.3626, 0.7618], ["O", 0.3952, 0.5628, 0.2654], ["Ta", 0.4717, 0.5303, 0.5262], ["Ta", 0.3391, 0.0982, 0.4443], ["O", 0.8066, 0.06, 0.5709], ["O", 0.3854, 0.1373, 0.6166], ["O", 0.5681, 0.3565, 0.7555], ["O", 0.0606, 0.6089, 0.819], ["O", 0.415, 0.5983, 0.6727], ["O", 0.7409, 0.5638, 0.828], ["O", 0.0231, 0.6384, 0.5978], ["Ta", 0.5449, 0.5093, 0.2998], ["Ta", 0.8581, 0.1552, 0.5112], ["O", 0.4717, 0.8426, 0.8371], ["O", 0.3982, 0.0806, 0.7637], ["Ta", 0.7176, 0.8926, 0.2603], ["O", 0.9146, 0.823, 0.5547], ["O", 0.8632, 0.8932, 0.3794], ["Ta", 0.1787, 0.9384, 0.7825], ["Hf", 0.1722, 0.7545, 0.3644], ["O", 0.864, 0.3793, 0.3196], ["O", 0.1971, 0.1113, 0.7989], ["O", 0.0977, 0.1142, 0.5922], ["O", 0.8391, 0.1208, 0.3759], ["Hf", 0.055, 0.0066, 0.5247], ["O", 0.647, 0.7068, 0.3], ["O", 0.1518, 0.3633, 0.4115], ["O", 0.8936, 0.25, 0.8636], ["O", 0.4134, 0.6632, 0.5673], ["O", 0.297, 0.1693, 0.7003], ["O", 0.69, 0.676, 0.6406], ["O", 0.0374, 0.5566, 0.3976], ["O", 0.5962, 0.1674, 0.6692], ["O", 0.3638, 0.427, 0.745], ["O", 0.6092, 0.2866, 0.555], ["O", 0.425, 0.606, 0.8523], ["O", 0.6986, 0.376, 0.9], ["O", 0.3595, 0.3849, 0.5688], ["O", 0.1922, 0.5943, 0.6576], ["O", 0.5306, 0.4318, 0.4841], ["O", 0.2887, 0.6419, 0.7633], ["Ta", 0.391, 0.7227, 0.6287], ["O", 0.6655, 0.6418, 0.5463], ["O", 0.2509, 0.0722, 0.5064], ["O", 0.2995, 0.8475, 0.6377], ["O", 0.6417, 0.7742, 0.7292], ["O", 0.1838, 0.8864, 0.7139], ["O", 0.2573, 0.714, 0.3083], ["O", 0.82, 0.1031, 0.2676], ["O", 0.6781, 0.4845, 0.3353], ["O", 0.0056, 0.6047, 0.7197], ["Ta", 0.5166, 0.0009, 0.7963], ["O", 0.9969, 0.8492, 0.467], ["O", 0.8404, 0.0635, 0.6781], ["Ta", 0.8871, 0.6097, 0.7776], ["Ta", 0.3726, 0.266, 0.7661], ["Ta", 0.5971, 0.2999, 0.6235], ["O", 0.5656, 0.8779, 0.6429], ["Ta", 0.9957, 0.4027, 0.8203], ["Hf", 0.3868, 0.0331, 0.6821], ["Ta", 0.234, 0.3021, 0.3592], ["O", 0.4721, 0.9249, 0.7251], ["O", 0.6937, 0.0396, 0.7725], ["Ta", 0.9929, 0.9053, 0.3321], ["Hf", 0.4253, 0.7061, 0.3257], ["O", 0.5419, 0.8675, 0.2807], ["O", 0.1708, 0.4937, 0.858], ["O", 0.8244, 0.3137, 0.5062], ["O", 0.5756, 0.84, 0.3796], ["O", 0.6949, 0.8534, 0.1964], ["O", 0.9068, 0.9015, 0.2731], ["O", 0.4038, 0.5, 0.3535], ["Ta", 0.8255, 0.6627, 0.6025], ["Ta", 0.6659, 0.9425, 0.7074], ["O", 0.3652, 0.3007, 0.3018], ["Hf", 0.6756, 0.3671, 0.4819], ["Ta", 0.8223, 0.708, 0.4863], ["Hf", 0.2182, 0.4728, 0.7107], ["Hf", 0.284, 0.2471, 0.6273], ["Hf", 0.5858, 0.5733, 0.7005], ["O", 0.5666, 0.4584, 0.233], ["O", 0.9911, 0.8079, 0.7946], ["Ta", 0.9046, 0.2322, 0.3195], ["O", 0.1149, 0.5586, 0.5003], ["O", 0.269, 0.8646, 0.8224], ["O", 0.3067, 0.6931, 0.401], ["O", 0.5918, 0.1661, 0.8348], ["O", 0.5222, 0.1713, 0.459], ["Ta", 0.7331, 0.9329, 0.416], ["O", 0.2719, 0.9313, 0.409], ["O", 0.8317, 0.5531, 0.5301], ["O", 0.966, 0.7148, 0.3493], ["O", 0.762, 0.4778, 0.6294], ["O", 0.1803, 0.9172, 0.314], ["O", 0.7693, 0.6107, 0.7291], ["O", 0.443, 0.3215, 0.8377], ["H", 0.6427, 0.45, 0.2189], ["H", 0.4133, 0.5986, 0.2313], ["H", 0.3345, 0.2487, 0.2706], ["H", 0.265, 0.007, 0.3135], ["H", 0.5247, 0.6651, 0.8468], ["H", 0.7415, 0.4648, 0.9177], ["H", 0.8143, 0.2242, 0.8856], ["H", 0.3995, 0.5082, 0.8553]]}, "definitions": "The barrier for holes is the channel's valence edge less the insulator's, and that for electrons is the insulator's conduction edge less the channel's. By our own rule, the glass's valence edge passes over one filled level for every 20 anions, which in oxides usually puts it 0.2 to 0.7 eV under the highest, and with nitrogen can put it further. Its conduction edge passes over up to as many empty levels that are spread over fewer than ten atoms.", "run_times": ["r²SCAN and HSE06 on the channel in our DFT code, 2 runs (3 to 12 atoms): 8 to 30 s each on 16 vCPUs (AMD EPYC, Intel Xeon).", "melt, quench and vibrations of the glass with PET-MAD, 6 runs (97 atoms): 1,628 to 2,008 s each on 4 vCPUs (AMD EPYC).", "r²SCAN relaxation of the glass in our DFT code, 6 runs (97 atoms): 129 to 604 s each on 16 vCPUs (AMD EPYC, Intel Xeon).", "levels of the glass in our DFT code, once with HSE06 and twice with dielectric-dependent PBE0, 6 runs (97 atoms): 219 to 440 s each on 16 vCPUs (AMD EPYC, Intel Xeon).", "melt and quench of the film with PET-MAD, 16 runs (126 atoms): 765 to 1,824 s each on 4 vCPUs (AMD EPYC, Intel Xeon).", "relaxation of the sheet on the film with PET-MAD and D3, 16 runs (162 atoms): 427 to 564 s each on 4 vCPUs (AMD EPYC).", "r²SCAN+rVV10 relaxation of the stack in our DFT code, 16 runs (162 atoms): 81 to 314 s each on 16 vCPUs (AMD EPYC, Intel Xeon)."]}